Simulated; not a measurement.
{"formula": "PdAl6", "space_group": "Cmcm", "property": "relaxed structure and formation energy", "method": {"name": "r²SCAN", "program": "dft", "known_error": "On alloys and other crystals with few anions or none in our tests, it missed measured formation enthalpies by 0.05 eV per atom and volumes by 1.5% on average. Its competing phases and elements may have used any of our builds. Put on one zero, their energies agreed within 0.13 meV per atom in nine of ten, but about one magnetic run in fifty ended in another state."}, "notes": ["A learned potential took the relaxation's first steps, and DFT finished it. No distortion of lower symmetry was looked for, except any that an order of spins or orbitals brings, so the crystal may be unstable against one.", "The hull is built from a list of measured and predicted phases of these elements, in the same method. Most of those were relaxed by a learned potential and then loosely by DFT, which in a few left the potential's cell as it was.", "In our tests the cohesive energies of 22 transition metals missed by 0.4 eV per atom on average, and a compound carries its elements' errors in proportion.", "The states at the Fermi level are averaged over about 0.1 eV.", "A label such as Al1 counts that element's sites, in the structure's order.", "The formation energy is relative to fcc Pd (ferromagnetic in r²SCAN, unlike the real metal; the moments lower that metal by about 10 meV per Pd atom) and fcc Al.", "Our list of phases has no other structure of this formula, so none was compared."], "structure": {"cell": {"a": 7.692, "b": 6.399, "c": 9.138}, "sites": [["Pd", "4c", 0, 0.0234, 0.25], ["Al", "8e", 0.1885, 0, 0], ["Al", "8f", 0, 0.3624, 0.1035], ["Al", "8g", 0.1823, 0.6902, 0.25]], "relaxed_in": "r²SCAN", "before_relaxation": {"source": "a calculated one from the Alexandria database", "space_group": "Cmcm", "cell": {"a": 7.672, "b": 6.446, "c": 9.378}, "sites": [["Pd", "4c", 0, 0.0227, 0.25], ["Al", "8e", 0.1889, 0, 0], ["Al", "8f", 0, 0.3618, 0.1035], ["Al", "8g", 0.1814, 0.6864, 0.25]]}}, "values": {"formation_energy_eV_per_atom": -0.183, "energy_above_hull_meV_per_atom": 105, "cohesive_energy_eV_per_atom": 3.85, "band_gap_eV": 0.0, "states_at_fermi_level_per_eV_per_atom": 0.38, "unenhanced_sommerfeld_coefficient_mJ_per_K2_per_mol_of_atoms": 0.9, "density_g_per_cm3": 3.96, "volume_Å3_per_atom": 16.06, "magnetic_order": "none", "dimensions_of_bonding": 3, "is_polar": false, "nearest_neighbours_Å": {"Pd–Al": 2.55}, "neighbours": {"Pd": "10 Al (4 at 2.55, 2 at 2.67 and 4 at 2.71 Å)", "Al1": "2 Pd at 2.71 Å and 9 Al at 2.72 to 3.02 Å", "Al2": "1 Pd at 2.55 Å and 10 Al at 2.58 to 3.00 Å", "Al3": "2 Pd at 2.55 and 2.67 Å and 9 Al at 2.77 to 3.02 Å"}, "lowest_mixture_of_other_formulas": [{"formula": "Pd8Al21", "space_group": "I4_1/a", "share_of_atoms": 0.518, "formation_energy_eV_per_atom": -0.556, "structure_is_from": "the Materials Project"}, {"formula": "Al", "share_of_atoms": 0.482}], "energy_above_that_mixture_meV_per_atom": 105}, "notes_on_the_results": {"notes": ["No moments survive from a start with parallel spins."]}, "run_times": {"relaxation_and_ground_state": ["The learned potential PET-MAD, first guess at the structure, which DFT may not use (14 atoms): 14 s on 4 vCPUs (Intel Xeon).", "r²SCAN single point, 4 runs (14 atoms): from 6 s (144 k-points, light settings) to 14 s (400 k-points) on 4 vCPUs, summing to 41 s.", "r²SCAN relaxation, 2 runs (14 atoms): 16 s (192 k-points, 6 steps) and 50 s (400 k-points, 7 steps) on 4 vCPUs.", "r²SCAN single point with band energies (14 atoms, 216 k-points, bands at 184 k-points): 25 s on 4 vCPUs (Intel Xeon 6975P-C).", "Together these used 9.7 vCPU-minutes."]}}